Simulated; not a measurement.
{"formula": "Rb3Ta(O2)4", "space_group": "I-42m", "property": "surface energy and band edges", "of": {"face": "(1 1 0)", "terminations": ["O, with O at 0.70 Å and 2 Rb at 1.15 Å beneath it as cut", "RbTaO4, with O at 1.36 Å beneath it as cut"]}, "method": {"name": "r²SCAN on a slab", "program": "dft"}, "notes": ["The cut breaks 20.0 Rb–O (2.81 to 3.33 Å) and 5.0 Ta–O (2.00 to 2.06 Å) bonds per nm², for the two new faces together.", "The slab's two sides differ, so its energy and stress are their means, and any pair of numbers is in the order of the terminations.", "The slab is bare and stoichiometric. A learned potential (PET-OMat) chose its cut.", "The values leave out spin–orbit coupling.", "The remaining notes are on the crystal's structure and ground state.", "In a wide-gap oxide of Ti, V, Nb, Ta, Mo or W, the gap in r²SCAN is typically 0 to 15% below the measured edge of absorption, by our tests."], "caution": "Some of these results are doubtful; see the notes after them.", "structure": {"cell": {"a": 7.096, "c": 7.977}, "sites": [["Rb", "2a", 0, 0, 0], ["Rb", "4d", 0, 0.5, 0.25], ["Ta", "2b", 0, 0, 0.5], ["O", "8i", 0.135, 0.135, 0.3153], ["O", "8i", 0.2045, 0.2045, 0.4809]], "relaxed_in": "r²SCAN", "starting_structure": "a calculated one from the Materials Project", "slab": {"atoms": 48, "thickness_A": 20.1, "surface_cell": {"a": 6.41, "b": 6.41, "gamma": 103.0}}}, "values": {"mean_surface_energy_J_per_m2": null, "ionisation_energy_eV": null, "electron_affinity_eV": null}, "ground_state": {"method": "r²SCAN", "program": "dft", "energy_above_hull_meV_per_atom": 96, "magnetic_order": "none"}, "notes_on_the_results": {"notes": ["As cut, the slab has an electric field inside, from a polar cut or from charge that passes between its sides, and it wasn't relaxed. Another termination of this face needn't have one. Such a field tilts a slab's levels, and makes its energy depend on its thickness. So its figures are unreliable, and none is given as a value."], "on_the_method": {"known_error": "None applies, since it gives no value."}}, "run_times": {"this_property": ["The learned potential PET-OMat, first guess at the structure, which DFT may not use (12 atoms): 11 s on 4 vCPUs (Intel Xeon).", "The learned potential PET-OMat, screening and relaxations of candidate slabs, 4 runs (at most 128 atoms): from 79 s (1 face) to 9.0 min (12 faces) on 16 vCPUs, summing to 17 min.", "r²SCAN single point, 2 runs (96 atoms, cell with vacuum): 5 s (6 k-points) and 13 s (40 k-points) on one H100 GPU.", "r²SCAN single point, 13 runs: from 10 s (12 atoms, 63 k-points) to 3.8 min (36 atoms, 64 k-points, cell with vacuum) on 4 vCPUs, summing to 14 min.", "r²SCAN single point, 2 runs: 34 s (12 atoms, 1,160 k-points) and 1.8 min (48 atoms, 81 k-points, cell with vacuum) on 16 vCPUs (AMD EPYC).", "r²SCAN relaxation in a fixed cell, 2 runs (72 atoms, 6 k-points, cell with vacuum): 33 s (5 steps) and 43 s (6 steps) on 16 vCPUs (AMD EPYC).", "r²SCAN relaxation in a fixed cell, 2 runs (cell with vacuum): 4 s (36 atoms, 36 k-points, 4 steps) and 4 s (48 atoms, 6 k-points, 5 steps) on one H100 GPU.", "r²SCAN relaxation in a fixed cell, 2 runs (36 atoms, 9 k-points, cell with vacuum): 36 s (5 steps) and 62 s (8 steps) on 4 vCPUs.", "r²SCAN relaxation in a fixed cell, 3 runs (cell with vacuum): from 26 s (60 atoms, 9 k-points, 5 steps) to 2.0 min (60 atoms, 36 k-points, 6 steps) on 16 vCPUs (Intel Xeon), summing to 3.9 min.", "r²SCAN single point, 6 runs (cell with vacuum): from 12 s (60 atoms, 9 k-points) to 1.7 min (60 atoms, 64 k-points) on 16 vCPUs, summing to 4.9 min.", "r²SCAN single point, 3 runs (cell with vacuum): from 35 s (36 atoms, 4 k-points) to 77 s (48 atoms, 4 k-points) on 4 vCPUs (Intel Xeon), summing to 2.9 min.", "r²SCAN single point with band energies, 3 runs (cell with vacuum): from 58 s (60 atoms, 9 k-points, bands at 16 k-points) to 1.9 min (96 atoms, 6 k-points, bands at 14 k-points) on 16 vCPUs (Intel Xeon), summing to 4.2 min.", "r²SCAN single point with band energies (12 atoms, 3×3×3 k-mesh, bands at 1 k-point): 11 s on 4 vCPUs (Intel Xeon).", "HSE06 single point with band energies, 2 runs (12 atoms, 3×3×3 k-mesh, bands at 1 k-point): 11 to 13 s each on 16 vCPUs.", "HSE06 single point, 4 runs (cell with vacuum): from 53 s (36 atoms, 4 k-points) to 3.0 min (36 atoms, 9 k-points) on 16 vCPUs (Intel Xeon), summing to 7.8 min.", "r²SCAN single point with band energies (12 atoms, 32 k-points, bands at 1 k-point): 4 s on 4 vCPUs (AMD EPYC 9R45).", "Together these used 12 vCPU-hours and 27 s of an H100.", "These runs were for 6 cuts of its faces together."]}}